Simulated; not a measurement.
{"property": "adsorption energy", "adsorbate": "N", "adsorbate_name": "nitrogen atom", "adsorbate_formula": "N", "surface": "bare Rh(111)", "series": ["Adsorption of single atoms on bare Rh(111), changing the element", "Adsorption of NHx on bare Rh(111), changing the number of H", "Adsorption of N on the close-packed faces of bare metals, changing the metal"], "definition": "The energy of the slab with one adsorbate, less those of the relaxed clean slab and the free adsorbate, so that a negative one means binding. It has no zero-point, thermal or spin–orbit term.", "method": "Plane-wave PAW DFT, with a dipole correction and Gaussian smearing of 0.2 eV, extrapolated to none. r²SCAN+rVV10 relaxed the slabs at a cutoff of 570 eV with a shifted 2×2 mesh, and their energies are single points with a Γ-centred 3×3 mesh. rev-vdW-DF2, vdW-DF2 and RPBE each relaxed the lowest structure and its references again, with no search of its own (so a looser form may be lower in it) and with the slab scaled to its own lattice, at 510 eV (570 for vdW-DF2). The free adsorbate is in a box, at Γ with 0.01 eV of smearing. The DFT code's cutoffs are the middle of a smooth edge, and its single points have its search for lower electronic states. The slab's runs have no spin, though r²SCAN+rVV10 would lower the clean one's free energy at this smearing by 0.10 eV by making it magnetic, which is probably an artefact.", "slab": "The slab was cut from the bulk crystal, with 4 atomic layers. The lowest 2 are held at the bulk's places. Its cell has 64 Rh, and one adsorbate on one side, which is 1.01 per nm².", "search": "The learned potential PET-MAD with D3 and another learned potential proposed poses from 128 starts and 8 further moves. DFT took a few steps in 2 trials, and went on to relax 2. The search didn't look for reactions with the surface or for sites beneath it, which may lie lower. Starts were put in contact, so a barrier may lie between the gas and a structure here.", "known_errors": "Against 21 measured energies of atoms, CH₃, CO and NO on late transition metals, most at a higher coverage than ours, r²SCAN+rVV10 failed our check. It missed them by 0.55 eV on average (23% of their mean), always binding too strongly, and changes between like cases by 0.14 eV (38%). The other methods' errors in the energies were 20% in rev-vdW-DF2, 8% in vdW-DF2 and 8% in RPBE. For CO and NO alone r²SCAN+rVV10's error was 51%, and it put CO on another site on 4 of 5 metals where it is measured on top. Against the RPA on its own structures, on Cu, Ru, Mo and TiN, r²SCAN+rVV10 bound molecules more strongly by 0.42 eV on average (44%, in 38 cases), and atoms and radicals by 0.45 eV (12%, in 17). rev-vdW-DF2 did so by 21% and 13%. In 70 random cases, two searches that were at least as thorough as this one differed by over 0.05 eV in five (by up to 1.2 eV, or about 50%), and in a sixth only one of them found a minimum with the molecule whole. So a lower structure is missed in a few per cent or more. In 25 cases, 1.3 to 2 times the area moved the energy by 0.02 eV on average (1%), and 0.19 at most. On ten metallic faces two more held layers moved CO's and O's energies by 0.06 eV on average (2%), and by 0.13 at most.", "adsorption_energy_eV": {"r²SCAN+rVV10": -5.35, "rev-vdW-DF2": -5.64, "vdW-DF2": -5.16, "RPBE": -5.19}, "agreement": "The 4 functionals agree on the sign. They span 0.48 eV, or 9% of r²SCAN+rVV10's value.", "the_same_from_half_of_N2_eV": {"r²SCAN+rVV10": -0.55, "rev-vdW-DF2": -0.48, "vdW-DF2": -0.04, "RPBE": -0.12}, "in_r²SCAN+rVV10": {"geometry": {"about": "A bond here is a distance within 0.4 Å of the sum of two covalent radii, or 0.3 Å with H.", "binding": "It is bonded to 3 Rh of the surface, in a hollow with an atom of the next layer beneath it.", "bonds_to_the_surface": {"adsorbate N to surface Rh": {"ang": [1.88, 1.88, 1.88], "bond_index_ICOBI": [0.77, 0.77, 0.77]}}, "height_of_its_lowest_N_over_the_outermost_Rh_ang": 1.03, "largest_move_in_the_slab_but_for_H_ang": {"Rh": 0.11}, "shortest_distance_to_its_periodic_images_ang": 10.71}, "parts_of_the_energy_eV": {"straining_the_slab": 0.24, "joining_the_two_in_those_shapes": -5.59}, "rVV10's_term_within_the_whole_eV": -0.12, "bader_charges_e": {"net_on_the_adsorbate's_atoms": -0.72, "at_its_closest_bonds_before_and_after": {"surface Rh": [-0.06, 0.21]}}, "work_function_clean_and_covered_eV": [5.23, 5.31], "d_band_centre_of_the_clean_site_from_the_fermi_level_eV": {"Rh": -1.91}, "moments_muB": {"free_adsorbate": 3.0, "clean_slab": 0.0, "slab_with_the_adsorbate": 0.0, "of_which_on_the_adsorbate_by_hirshfeld": 0.0}, "vibrations": {"about": "Harmonic and unscaled. The slab is fixed. Modes against the surface are rough, and those under 100 cm⁻¹ aren't listed.", "adsorbed_per_cm": [533, 484, 482], "change_of_zero_point_energy_on_adsorption_eV": 0.09}, "other_relaxed_structures": [{"binding": "It is bonded to 3 Rh of the surface, in a hollow with no atom of the next layer beneath it.", "closest_bonds": ["adsorbate N to surface Rh, 1.88 Å", "adsorbate N to surface Rh, 1.88 Å"], "energy_from_the_same_zero_eV": -5.2}], "structure": {"about": "In Å, from the slab's nearest atom, with z along the outward normal.", "cell_ang": [[10.714, 0.0, 0.0], [-5.357, 9.279, 0.0], [0.0, 0.0, 23.0]], "adsorbate": ["N 1.40 0.80 0.97"], "nearest_atoms_of_the_slab": ["Rh 0.00 0.00 0.00", "Rh 1.40 2.42 0.00", "Rh 2.80 -0.01 0.00", "Rh 1.40 0.80 -2.26", "Rh 1.40 -2.35 -0.09", "Rh 4.13 2.38 -0.09", "Rh -1.34 2.39 -0.09", "Rh 0.07 -1.51 -2.23", "Rh 2.74 3.11 -2.23", "Rh -1.27 0.81 -2.23"]}}, "as_the_other_functionals_relaxed_it": {"rev-vdW-DF2": {"lattice_longer_by_percent": 0.6, "bond_from_its_N_to_Rh_ang": 1.89}, "vdW-DF2": {"lattice_longer_by_percent": 4.3, "bond_from_its_N_to_Rh_ang": 1.93}, "RPBE": {"lattice_longer_by_percent": 1.7, "bond_from_its_N_to_Rh_ang": 1.9}}, "orbital_levels_from_the_vacuum_eV": {"about": "An empty level within 1.2 eV of the vacuum is left out.", "r²SCAN+rVV10": {"free_adsorbate": {"highest_filled": -8.85, "lowest_empty": -3.11}}}, "runs_below": "They are those on the slab with its adsorbate, and any that ran out of memory. The references' had like inputs, and are left out with their warnings. The first steps were stopped after six on purpose, which the DFT code can call a failure.", "run_times": ["relaxations with a learned potential, and not DFT (65 atoms): 5 s on one shared H100.", "search for poses with the learned potential PET-MAD-S 1.6.0 and D3 (65 atoms): 194 s on 16 vCPUs (Intel Xeon).", "r²SCAN+rVV10 first steps from several poses in the DFT code (65 atoms): 170 s on 8 vCPUs (AMD EPYC).", "r²SCAN+rVV10 forces at displaced structures, for vibrations, in the DFT code (65 atoms): 255 s on 8 vCPUs (AMD EPYC).", "r²SCAN+rVV10 single point, 2 runs (65 atoms): 433 to 772 s each on 8 vCPUs (Intel Xeon).", "rev-vdW-DF2 relaxation (65 atoms): 109 s on 8 vCPUs (Intel Xeon).", "rev-vdW-DF2 single point (65 atoms): 196 s on 8 vCPUs (Intel Xeon).", "vdW-DF2 relaxation (65 atoms): 108 s on 8 vCPUs (Intel Xeon).", "vdW-DF2 single point (65 atoms): 89 s on 8 vCPUs (AMD EPYC).", "RPBE relaxation (65 atoms): 72 s on 8 vCPUs (AMD EPYC).", "RPBE single point (65 atoms): 72 s on 8 vCPUs (AMD EPYC)."]}